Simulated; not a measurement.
{"material": "amorphous Si₅₆Y₃₁B₁₃ oxide", "family": "silicate glasses and oxynitrides", "design": {"base": "Si", "second": "Y", "second_percent": 31, "third": "B", "third_percent": 13, "fourth": null, "fourth_percent": 0, "nitrogen": 0}, "nominal_atomic_percent": {"B": 4.68, "O": 64.03, "Si": 20.14, "Y": 11.15}, "method": "One cell of this glass, which learned potentials quenched from the melt and DFT then relaxed. One cell's values scatter about the glass's. Springs kept the hot anions from pairing. So fast a quench leaves more disorder than a real glass has, and the composition may really crystallise or unmix. VASP then calculated the cells in r²SCAN+rVV10 at one k-point, without spin. A cell counts as relaxed if no force is over 0.15 eV/Å. A learned potential proposes how the ions follow a strain or a field, and directions in which it slides are pinned. That can leave one cell's modulus a fifth too high. The moduli are Voigt's averages, an upper bound. Neighbours are counted within 1.32 times the cation's usual distance to its three nearest anions, and their means are over the cations. The mean bond length averages each kind of bond's median. The formation energy is from the elements' crystals and molecules, whose runs had their own cutoff and k-meshes, with no correction. The electrons' responses are plain r²SCAN's. The spectrum is of independent electrons on a finer mesh, with the empty bands raised by HSE06's shift. Tauc's line is fitted where α is 30,000 to 200,000 per cm, and no gap is given where it ends well below the cells' lowest transitions. The index is at 633 nm, from ε∞ in a finite field, with that spectrum's dispersion.", "check_against_measurements": {"summary": "Against measurements on dense films and bulk glasses of oxides and oxynitrides, this method's mean error, and its root-mean-square error in a change, were: density 1% low and 5% (45 cases); Young's modulus 18% low and 21% (29 cases); index 1% high and 3% (34 cases); dielectric constant κ 3% low and 37% (76 cases); Tauc gap 13% low and 23% (31 cases, and 1 with no value). Over amorphous materials of all sorts, they were 1% high and 2% for 50 bond lengths, and 1% high and 13% for 53 coordination numbers. No formation energy or thermal conductivity was compared.", "properties": {"density": {"bar": "met", "least_change_taken_as_resolved": "12%"}, "Young's modulus": {"bar": "missed, with an error in a change of 21% (23% among films), against a bar of 11% and 64% for predicting no change", "least_change_taken_as_resolved": "26%"}, "refractive index": {"bar": "missed, with an error in a change of 4.1% among films, against a bar of 3.5% and 19% for predicting no change", "least_change_taken_as_resolved": "7%"}, "dielectric constant κ": {"bar": "missed, with an error in a change of 37% (45% among films), against a bar of 15% and 90% for predicting no change", "least_change_taken_as_resolved": "57%"}, "Tauc gap": {"bar": "missed, with an error in a change of 23%, against a bar of 9% and 39% for predicting no change", "least_change_taken_as_resolved": "26%"}, "mean bond length": {"bar": "missed, with an error in a change of 2.7% among films, against a bar of 2% and 22% for predicting no change", "least_change_taken_as_resolved": "4%"}, "mean coordination number": {"bar": "missed, with an error in a change of 13% (15% among films), against a bar of 10% and 69% for predicting no change", "least_change_taken_as_resolved": "17%"}}}, "atoms_in_the_cell": {"B": 5, "O": 64, "Si": 20, "Y": 11}, "density_g_per_cm3": 3.264, "youngs_modulus_gpa": 80.19, "mean_coordination": 4.611, "mean_bond_length_angstrom": 1.905, "formation_energy_ev_per_atom": -3.181, "static_dielectric_constant": 7.654, "refractive_index": 1.653, "tauc_gap_ev": 6.721, "bulk_modulus_gpa": 64.432, "shear_modulus_gpa": 31.02, "electronic_dielectric_constant": 2.691, "hse06_gap_between_levels_at_gamma_ev": 6.063, "failures": [], "structure_from_the_learned_potential": {"cubic_cell_side_angstrom": 11.025, "positions_angstrom": {"B": [[7.27, 2.429, 6.244], [4.159, 9.533, 1.964], [1.185, 4.488, 2.031], [6.357, 10.243, 7.799], [0.838, 0.25, 4.456]], "O": [[5.09, 0.971, 4.37], [9.807, 9.324, 4.498], [2.96, 1.074, 8.793], [9.728, 4.622, 3.117], [4.373, 4.368, 2.253], [6.921, 10.313, 6.615], [3.357, 6.021, 4.054], [5.458, 2.171, 8.927], [5.733, 6.815, 4.88], [2.091, 10.504, 6.753], [5.687, 3.899, 10.986], [10.88, 3.869, 5.485], [8.509, 7.352, 3.452], [5.527, 7.788, 9.887], [7.765, 4.588, 4.671], [1.246, 9.889, 4.278], [2.959, 2.066, 0.862], [3.408, 6.547, 10.711], [1.127, 2.028, 7.079], [1.783, 1.114, 4.076], [2.047, 7.57, 8.866], [9.92, 6.568, 0.867], [7.036, 4.108, 2.198], [9.345, 8.745, 7.103], [3.936, 3.481, 4.668], [5.082, 10.732, 8.095], [0.18, 1.492, 10.055], [10.769, 10.569, 8.191], [4.246, 5.894, 6.52], [8.552, 3.818, 9.746], [3.487, 3.772, 9.552], [9.058, 1.352, 8.487], [7.547, 8.843, 0.251], [7.6, 0.293, 1.248], [10.636, 0.666, 4.859], [8.688, 2.349, 3.216], [4.08, 8.872, 0.776], [1.704, 4.603, 7.264], [3.885, 10.888, 2.057], [1.291, 5.818, 1.852], [7.849, 1.476, 5.551], [0.393, 7.577, 5.544], [10.397, 6.853, 8.382], [3.476, 8.286, 5.562], [9.41, 9.49, 1.887], [7.868, 3.246, 7.214], [8.358, 6.298, 6.72], [1.884, 3.996, 3.163], [4.504, 8.969, 3.144], [9.45, 10.541, 10.468], [0.234, 7.811, 2.94], [8.008, 7.291, 9.134], [1.154, 5.43, 10.128], [5.561, 6.711, 1.281], [3.613, 1.467, 6.328], [1.114, 7.877, 0.377], [5.54, 4.825, 8.478], [5.939, 2.869, 6.045], [10.398, 3.679, 8.07], [7.058, 9.717, 8.883], [7.358, 9.659, 3.526], [4.698, 0.441, 10.693], [5.436, 2.007, 1.778], [0.509, 3.573, 1.328]], "Si": [[8.936, 3.0, 8.45], [3.404, 4.497, 3.537], [4.633, 2.182, 5.31], [0.567, 3.57, 6.922], [8.976, 7.359, 7.785], [4.192, 1.114, 1.057], [4.126, 6.871, 5.243], [8.264, 3.919, 3.262], [4.669, 7.447, 0.211], [4.567, 0.824, 9.134], [5.634, 3.652, 1.53], [7.016, 8.416, 9.809], [0.257, 7.042, 1.512], [5.111, 3.661, 9.495], [8.788, 8.943, 3.287], [1.84, 6.904, 10.335], [0.255, 8.602, 4.328], [8.491, 10.146, 0.681], [10.205, 0.468, 9.392], [2.347, 0.982, 7.264]], "Y": [[9.897, 5.498, 10.065], [9.667, 5.878, 4.906], [6.42, 5.195, 6.45], [9.072, 10.82, 6.473], [3.495, 10.325, 4.806], [0.709, 8.674, 7.546], [3.231, 5.579, 8.324], [10.976, 2.624, 3.647], [1.654, 2.94, 10.497], [6.311, 7.617, 3.02], [7.048, 0.834, 3.234]]}}, "structure_relaxed_by_dft": {"cubic_cell_side_angstrom": 11.002, "positions_angstrom": {"B": [[7.248, 2.425, 6.214], [4.163, 9.492, 1.978], [1.14, 4.505, 1.977], [6.317, 10.221, 7.788], [0.848, 0.259, 4.47]], "O": [[5.054, 0.957, 4.402], [9.823, 9.318, 4.49], [2.941, 1.081, 8.817], [9.708, 4.622, 3.1], [4.305, 4.395, 2.189], [6.857, 10.264, 6.588], [3.3, 6.01, 4.039], [5.471, 2.137, 8.912], [5.709, 6.777, 4.84], [2.125, 10.494, 6.749], [5.723, 3.856, 10.972], [10.862, 3.83, 5.468], [8.532, 7.34, 3.466], [5.509, 7.804, 9.84], [7.773, 4.554, 4.691], [1.268, 9.871, 4.312], [2.886, 2.033, 0.903], [3.408, 6.539, 10.684], [1.08, 1.992, 7.104], [1.796, 1.128, 4.096], [2.082, 7.551, 8.801], [9.888, 6.592, 0.828], [6.964, 4.103, 2.266], [9.333, 8.704, 7.053], [3.921, 3.473, 4.596], [5.029, 10.682, 8.101], [0.159, 1.498, 10.023], [10.754, 10.508, 8.182], [4.241, 5.852, 6.497], [8.514, 3.776, 9.738], [3.518, 3.749, 9.557], [9.039, 1.325, 8.442], [7.518, 8.835, 0.261], [7.545, 0.311, 1.248], [10.612, 0.674, 4.858], [8.671, 2.339, 3.199], [4.074, 8.848, 0.783], [1.713, 4.553, 7.256], [3.868, 10.846, 2.098], [1.269, 5.836, 1.825], [7.818, 1.455, 5.528], [0.405, 7.516, 5.491], [10.396, 6.842, 8.399], [3.453, 8.251, 5.566], [9.385, 9.51, 1.893], [7.844, 3.228, 7.193], [8.38, 6.248, 6.721], [1.831, 3.991, 3.116], [4.532, 8.921, 3.152], [9.416, 10.528, 10.455], [0.273, 7.874, 2.87], [7.977, 7.306, 9.09], [1.181, 5.419, 10.075], [5.588, 6.691, 1.243], [3.59, 1.576, 6.382], [1.113, 7.889, 0.321], [5.567, 4.803, 8.466], [5.924, 2.887, 6.002], [10.355, 3.678, 8.053], [7.05, 9.749, 8.88], [7.356, 9.646, 3.551], [4.673, 0.45, 10.712], [5.37, 2.014, 1.821], [0.468, 3.607, 1.245]], "Si": [[8.9, 2.973, 8.432], [3.352, 4.495, 3.491], [4.598, 2.202, 5.304], [0.555, 3.54, 6.916], [8.98, 7.334, 7.776], [4.141, 1.108, 1.101], [4.102, 6.835, 5.222], [8.246, 3.908, 3.266], [4.672, 7.435, 0.194], [4.549, 0.812, 9.145], [5.59, 3.65, 1.54], [7.002, 8.426, 9.783], [0.253, 7.069, 1.465], [5.144, 3.636, 9.481], [8.788, 8.937, 3.295], [1.851, 6.903, 10.277], [0.285, 8.577, 4.3], [8.45, 10.144, 0.687], [10.181, 0.45, 9.363], [2.343, 0.996, 7.276]], "Y": [[9.906, 5.426, 10.051], [9.689, 5.84, 4.92], [6.425, 5.192, 6.44], [9.032, 10.772, 6.443], [3.515, 10.279, 4.804], [0.752, 8.655, 7.497], [3.24, 5.537, 8.308], [10.951, 2.601, 3.612], [1.66, 2.918, 10.448], [6.338, 7.571, 2.997], [7.012, 0.835, 3.243]]}}, "run_times": ["melt and quench on the learned potential PET-MAD-S 1.6 (with VASP's single points, to correct its pressure), 6 runs (100 to 103 atoms): 4,275 to 7,660 s each on 4 vCPUs (AMD EPYC).", "r²SCAN+rVV10 relaxation in VASP, 6 runs (100 to 103 atoms): 243 to 748 s each on 16 vCPUs (AMD EPYC, Intel Xeon).", "r²SCAN response to a field in VASP, 4 runs (100 to 103 atoms): 1,514 to 2,428 s each on 16 vCPUs (AMD EPYC).", "r²SCAN+rVV10 force constants in VASP, 4 runs (100 to 103 atoms): 514 to 648 s each on 16 vCPUs (AMD EPYC).", "r²SCAN+rVV10 elastic constants in VASP, 6 runs (100 to 103 atoms): 667 to 1,848 s each on 16 vCPUs (AMD EPYC, Intel Xeon).", "HSE06 levels in VASP, 4 runs (100 to 103 atoms): 134 to 267 s each on 16 vCPUs (AMD EPYC, Intel Xeon).", "r²SCAN optical spectrum in VASP, 4 runs (100 to 103 atoms): 650 to 1,662 s each on 16 vCPUs (AMD EPYC, Intel Xeon)."]}